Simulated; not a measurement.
{"formula": "Ni6RhZn2", "space_group": "C2/m", "property": "plasma frequency and Fermi velocity", "method": {"name": "r²SCAN", "program": "The DFT code and BoltzTraP2 26.3.1", "known_error": "In our tests on 28 metals, its plasma frequencies missed the measured ones by 13% in the median and were mostly too high, most of all in the magnets Fe and FeSn, at 1.7 and 2.6 times the measured."}, "notes": ["BoltzTraP2 interpolated the bands from 12826 irreducible k-points. The sums over the Fermi surface are at 300 K, without spin–orbit coupling. The plasma frequency is Drude's, unscreened. All electrons are taken to have one mean free path λ, which isn't calculated. Correlations that make electrons heavier are left out.", "These are the figures of the magnetic order that is given, and can change much with that order.", "The remaining notes are on the crystal's structure and ground state.", "r²SCAN can give a metal moments that are too large, or that the real one lacks, and can choose the wrong order."], "values": {"plasma_frequency_eV": 4.58, "rms_fermi_velocity_1e5_m_per_s": 3.22, "resistivity_times_mean_free_path_1e-16_ohm_m2": 9.96, "lowest_plasma_frequency_eV": 4.41, "highest_plasma_frequency_eV": 4.75, "resistivity_times_mean_free_path_along_best_axis_1e-16_ohm_m2": 9.42, "resistivity_times_mean_free_path_along_worst_axis_1e-16_ohm_m2": 10.9, "spin_polarisation_of_current_percent": 62}, "structure": {"cell": {"a": 7.993, "b": 3.561, "c": 7.616, "beta": 108.68}, "sites": [["Ni", "4i", 0.0018, 0, 0.3407], ["Ni", "4i", 0.3348, 0, 0.1166], ["Ni", "4i", 0.3372, 0, 0.4463], ["Rh", "2a", 0, 0, 0], ["Zn", "4i", 0.3281, 0, 0.7703]], "relaxed_in": "r²SCAN", "starting_structure": "a calculated one from the Alexandria database"}, "ground_state": {"method": "r²SCAN", "program": "dft", "energy_above_hull_meV_per_atom": 72, "magnetic_order": "ferromagnetic"}, "notes_on_the_results": {"notes": ["The plasma frequency is 4.75 eV at 18° from the normal to the ab plane, 4.57 along b and 4.41 at 18° from a, with a root mean square of 4.58.", "The resistivity times λ is 9.42 × 10⁻¹⁶ Ω m² along b, 9.66 at 7° from [101] and 10.9 at 4° from [10−1], with a harmonic mean of 9.96.", "The mean plasma frequency is 4.12 eV for the majority spin and 2.01 eV for the minority spin, which add in squares. In these sums the two spins have 0.22 and 0.67 states per eV and atom, with root-mean-square velocities of 5.85 and 1.63 × 10⁵ m/s. With one relaxation time, the current's spin polarisation is 62%, in favour of the majority spin."]}, "run_times": {"this_property": ["r²SCAN single point with band energies, 44 runs (9 atoms, 1,152 k-points, spin-polarised): from 30 s to 69 s (both of those: bands at 513 k-points) on 16 vCPUs, summing to 34 min.", "BoltzTraP2, band interpolation and Boltzmann transport, 3 runs (9 atoms): from 21 s (16 bands, 198 irreducible k-points) to 29 s (17 bands, 1,528 irreducible k-points) on 4 vCPUs (Intel Xeon), summing to 71 s.", "BoltzTraP2, band interpolation and Boltzmann transport, 2 runs (9 atoms, 17 bands): 89 s (4,591 irreducible k-points) and 9.3 min (12,826 irreducible k-points) on 32 vCPUs.", "Together these used 15 vCPU-hours."]}}